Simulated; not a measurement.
{"formula": "TiCoRuZn", "space_group": "F-43m", "property": "orbital make-up of the electronic states", "method": {"name": "r²SCAN, with Löwdin's projections of the states", "program": "our DFT code", "known_error": "In our tests on 61 crystals, our DFT code and VASP agreed within 0.05 eV on a centre and 1 point on a share nine times in ten, but another choice of orbitals often changes a share by 10 to 60% of itself, and typically moves a centre by 0.1 eV, or by 0.3 for an early metal's d and 0.7 for a metal's p."}, "notes": ["Our DFT code projects the states on free atoms' orbitals, made orthogonal by Löwdin's method, and our own script averages over energy, so counts and shares are approximate.", "A shell's centre is the mean energy of the middle 80% of its filled states, over all its element's atoms, and its marks are the means around their 10% and 90% points. Its count includes its share of the bonds, so a formally empty shell has one too.", "In our tests against measurement (in arXiv:1505.05245 and arXiv:2007.11150), r²SCAN put the d states of Zn and Cd 1.6 to 3.2 eV too high.", "Energies are from the Fermi level, and states are counted down to −12 eV, or −17 for Ti 3d and Zn 3d. A shell may have gaps between its marks, so its centre is a mean and needn't be a level. Weight in a distant band can pull a mark far out, and the centre too.", "Densities of states are of both spins, and are converged to about 5%, except beside narrow peaks and in dips. Those at the Fermi level are averaged over about 0.1 eV, so beside a steep edge they take in its tail.", "The rest of the states lies in shells that aren't named, such as most elements' outer s, or in no orbital, as between the atoms. Most metals' empty p shells aren't projected on, so their neighbours' counts and shares take in part of that weight.", "The remaining notes are on the crystal's structure and ground state.", "r²SCAN puts the magnetic metals Cr, Fe and Co too low in energy beside many of their compounds, so one that has been made can seem unstable, most of all where that element is among its competing phases.", "r²SCAN can give a metal moments that are too large, or that the real one lacks, and can choose the wrong order."], "caution": "The crystal's structure or ground state is in some doubt; see the notes after the results.", "values": {"filled_shells": {"Ti 3d": {"electrons_per_atom": 2.9, "centre_eV": -2.02, "lower_mark_eV": -4.5, "upper_mark_eV": -0.4}, "Co 3d": {"electrons_per_atom": 7.9, "centre_eV": -1.66, "lower_mark_eV": -3.2, "upper_mark_eV": -0.5}, "Ru 4d": {"electrons_per_atom": 7.7, "centre_eV": -2.08, "lower_mark_eV": -4.4, "upper_mark_eV": -0.6}, "Zn 3d": {"electrons_per_atom": 9.9, "centre_eV": -6.84, "lower_mark_eV": -7.0, "upper_mark_eV": -6.3}}, "states_at_the_fermi_level_per_eV_per_atom": 0.9, "mean_states_per_eV_per_atom_in_ranges_from_the_fermi_level": {"−1.5 to 0 eV": 1.42, "−0.3 to 0 eV": 1.05, "0 to 0.3 eV": 0.6, "0 to 1.5 eV": 0.5}, "shares_at_the_fermi_level_percent": {"Co 3d": 30, "Ti 3d": 24, "Ru 4d": 19, "Zn 3d": 1, "the rest": 26}, "states_at_the_fermi_level_per_eV_per_atom_of_its_element": {"Ti 3d": 0.87, "Co 3d": 1.08, "Ru 4d": 0.7, "Zn 3d": 0.032}}, "structure": {"cell": {"a": 5.946}, "sites": [["Ti", "4a", 0, 0, 0], ["Co", "4c", 0.25, 0.25, 0.25], ["Ru", "4d", 0.75, 0.75, 0.75], ["Zn", "4b", 0.5, 0.5, 0.5]], "relaxed_in": "r²SCAN", "starting_structure": "a calculated one from the Open Quantum Materials Database"}, "ground_state": {"method": "r²SCAN", "program": "our DFT code", "energy_above_hull_meV_per_atom": 138, "magnetic_order": "antiferromagnetic"}, "notes_on_the_results": {"notes": ["Within 1.5 eV of the Fermi level the density of states, per eV and atom and averaged over about 0.1 eV, is highest (1.93) at −1.10 eV. It stays above half of that from −2.28 to −0.03 eV, which reaches beyond those 1.5 eV. Within 1.5 eV of the Fermi level it is lowest (0.069) at +0.75 eV.", "The remaining notes are on the crystal's structure and ground state.", "In its magnetic order, a distortion strains the crystal by up to 0.3%, which is averaged out in the structure that is given."]}, "run_times": {"this_property": ["Our DFT code, r²SCAN single point with density of states (8 atoms, 10×10×10 k-mesh, 18×18×18 k-mesh for the density of states, spin-polarised): 1.8 min on 16 vCPUs (Intel Xeon)."]}}